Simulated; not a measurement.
{"formula": "TaFe4B2", "space_group": "Cmmm", "property": "relaxed structure and formation energy", "method": {"name": "r²SCAN", "program": "dft", "known_error": "On magnetic metals in our tests, it missed measured formation enthalpies by 0.08 eV per atom and volumes by 2% on average. Its competing phases and elements may have used any of our builds. Put on one zero, their energies agreed within 0.13 meV per atom in nine of ten, but about one magnetic run in fifty ended in another state."}, "notes": ["A learned potential took the relaxation's first steps, and DFT finished it. No distortion of lower symmetry was looked for, except any that an order of spins or orbitals brings, so the crystal may be unstable against one.", "The values with spin–orbit coupling rest on a further run, with no atom moved and the spins started along c. All the others leave it out.", "The hull is built from a list of measured and predicted phases of these elements, in the same method. Most of those were relaxed by a learned potential and then loosely by DFT, which in a few left the potential's cell as it was.", "In our tests the cohesive energies of 22 transition metals missed by 0.4 eV per atom on average, and a compound carries its elements' errors in proportion.", "The states at the Fermi level are averaged over about 0.1 eV.", "A label such as Fe1 counts that element's sites, in the structure's order.", "The formation energy is relative to bcc Ta, ferromagnetic bcc Fe and α-rhombohedral B.", "Our list of phases has no other structure of this formula, so none was compared.", "r²SCAN puts the magnetic metals Cr, Fe and Co too low in energy beside many of their compounds, so one that has been made can seem unstable, most of all where that element is among its competing phases. In our tests, the formation energies of CoSb, Co₂P, Zr₂Co, HfCo₂, FeGe, FeSi and Cr₃Si lay about 0.1 to 0.2 eV per atom above measured ones, but those of Pt's alloys with Cr or Fe (CrPt₃, FePt, FePt₃ and Fe₃Pt) lay about as far below.", "r²SCAN can give a metal moments that are too large, or that the real one lacks, and can choose the wrong order."], "structure": {"cell": {"a": 3.522, "b": 13.246, "c": 3.151}, "sites": [["Ta", "2a", 0, 0, 0], ["Fe", "4i", 0, 0.3258, 0], ["Fe", "4j", 0, 0.1717, 0.5], ["B", "4j", 0, 0.4351, 0.5]], "relaxed_in": "r²SCAN", "before_relaxation": {"source": "a calculated one from the Alexandria database", "space_group": "Cmmm", "cell": {"a": 3.388, "b": 12.078, "c": 3.381}, "sites": [["Ta", "2a", 0, 0, 0], ["Fe", "4i", 0, 0.3183, 0], ["Fe", "4j", 0, 0.1808, 0.5], ["B", "4j", 0, 0.4266, 0.5]]}}, "values": {"formation_energy_eV_per_atom": -0.275, "energy_above_hull_meV_per_atom": 85, "cohesive_energy_eV_per_atom": 5.85, "band_gap_eV": 0.0, "states_at_fermi_level_per_eV_per_atom": 0.34, "unenhanced_sommerfeld_coefficient_mJ_per_K2_per_mol_of_atoms": 0.81, "density_g_per_cm3": 9.62, "volume_Å3_per_atom": 10.5, "magnetic_order": "ferromagnetic", "kind_of_order_is_decided_in_this_method": true, "net_moment_μB_per_formula_unit": 9.36, "formation_energy_with_spin_orbit_eV_per_atom": -0.274, "band_gap_with_spin_orbit_eV": 0.0, "states_at_fermi_level_with_spin_orbit_per_eV_per_atom": 0.36, "dimensions_of_bonding": 3, "is_polar": false, "nearest_neighbours_Å": {"B–B": 1.72, "Fe–B": 2.14, "Ta–B": 2.51}, "neighbours": {"Ta": "8 B at 2.51 Å, 8 Fe (4 at 2.77 and 4 at 2.90 Å) and 4 Ta (2 at 3.15 and 2 at 3.52 Å)", "Fe1": "2 B at 2.14 Å (95° apart), 8 Fe (4 at 2.36, 2 at 2.58 and 2 at 2.67 Å) and 2 Ta at 2.90 Å", "Fe2": "2 B at 2.26 Å, 8 Fe (4 at 2.36, 2 at 2.58 and 2 at 2.72 Å) and 2 Ta at 2.77 Å", "B": "1 B at 1.72 Å, 4 Fe (2 at 2.14 and 2 at 2.26 Å) and 4 Ta at 2.51 Å"}, "lowest_mixture_of_other_formulas": [{"formula": "Fe2B", "space_group": "I4/mcm", "share_of_atoms": 0.429, "formation_energy_eV_per_atom": -0.243, "structure_is_from": "the Materials Project"}, {"formula": "Ta2FeB2", "space_group": "P4/mbm", "share_of_atoms": 0.357, "formation_energy_eV_per_atom": -0.717}, {"formula": "Fe", "share_of_atoms": 0.214}], "energy_above_that_mixture_meV_per_atom": 85}, "run_times": {"relaxation_and_ground_state": ["The learned potential PET-OMat, first guess at the structure, which DFT may not use (7 atoms): 11 s on 4 vCPUs (AMD EPYC).", "r²SCAN single point, 14 runs (7 atoms): from 6 s (576 k-points, light settings) to 35 s (672 k-points, spin-polarised, light settings) on 4 vCPUs, summing to 4.4 min.", "r²SCAN single point, 25 runs (spin-polarised): from 9 s (14 atoms, 288 k-points, light settings) to 46 s (14 atoms, 594 k-points) on 16 vCPUs, summing to 8.7 min.", "r²SCAN relaxation, 9 runs (spin-polarised): from 10 s (14 atoms, 252 k-points, 4 steps) to 93 s (14 atoms, 648 k-points, 5 steps) on 16 vCPUs, summing to 4.9 min.", "r²SCAN single point (7 atoms, 576 k-points, spin-polarised, light settings): 1.9 min on 4 vCPUs (AMD EPYC).", "r²SCAN relaxation, with its SCF unconverged (14 atoms, 252 k-points, spin-polarised, 1 step): 3.7 min on 16 vCPUs (Intel Xeon).", "r²SCAN relaxation (14 atoms, 252 k-points, spin-polarised, 7 steps): 8.9 min on 16 vCPUs (Intel Xeon).", "r²SCAN single point with band energies (7 atoms, 1,296 k-points, bands at 490 k-points, spin-polarised): 40 s on 16 vCPUs (Intel Xeon).", "r²SCAN single point with density of states (7 atoms, 256 k-points, 2,048-point k-mesh for the density of states, spin-polarised): 8 s on 16 vCPUs (AMD EPYC).", "r²SCAN+SOC single point with density of states (7 atoms, 256 k-points, 2,048-point k-mesh for the density of states): 25 s on 16 vCPUs (Intel Xeon).", "Together these used 7.7 vCPU-hours."]}}